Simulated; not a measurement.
{"formula": "Sr2ScTeO6", "space_group": "R-3", "property": "relaxed structure and formation energy", "method": {"name": "r²SCAN", "program": "dft", "known_error": "On oxides and halides in our tests, it missed measured formation enthalpies by 0.07 eV per atom and volumes by 1% on average. Its competing phases and elements may have used any of our builds. Put on one zero, their energies agreed within 0.13 meV per atom in nine of ten, but about one magnetic run in fifty ended in another state."}, "notes": ["A learned potential took the relaxation's first steps, and DFT finished it. No distortion of lower symmetry was looked for, except any that an order of spins or orbitals brings, so the crystal may be unstable against one.", "The values with spin–orbit coupling rest on a further run, with no atom moved. All the others leave it out.", "The hull is built from a list of measured and predicted phases of these elements, in the same method. Most of those were relaxed by a learned potential and then loosely by DFT, which in a few left the potential's cell as it was.", "In our tests the cohesive energies of 22 transition metals missed by 0.4 eV per atom on average, and a compound carries its elements' errors in proportion.", "The states at the Fermi level are averaged over about 0.1 eV.", "Through its 9 O, Sr shares faces with 1 Sc and 1 Te, edges with 6 Sr, 3 Sc and 3 Te, and corners with 6 Sr. Through its 6 O, Sc shares faces with 2 Sr, edges with 6 Sr, and corners with 6 Te. Through its 6 O, Te shares faces with 2 Sr, edges with 6 Sr, and corners with 6 Sc.", "Our list of phases has no other structure of this formula, so none was compared."], "caution": "Some of these results are doubtful; see the notes after them.", "values": {"formation_energy_eV_per_atom": -2.658, "energy_above_hull_meV_per_atom": 115, "cohesive_energy_eV_per_atom": 5.35, "band_gap_eV": 0.0, "states_at_fermi_level_per_eV_per_atom": 0.3, "unenhanced_sommerfeld_coefficient_mJ_per_K2_per_mol_of_atoms": 0.71, "density_g_per_cm3": 5.44, "volume_Å3_per_atom": 13.54, "magnetic_order": "none", "kind_of_order_is_decided_in_this_method": false, "list_of_orders": [{"order": "parallel spins", "energy_meV_per_magnetic_atom": 0}, {"order": "no moments", "energy_meV_per_magnetic_atom": 1.3}], "formation_energy_with_spin_orbit_eV_per_atom": -2.65, "band_gap_with_spin_orbit_eV": 0.0, "states_at_fermi_level_with_spin_orbit_per_eV_per_atom": 0.3, "dimensions_of_bonding": 3, "is_polar": false, "nearest_neighbours_Å": {"Te–O": 2.04, "Sc–O": 2.09, "Sr–O": 2.54}, "neighbours": {"Sr": "9 O (3 at 2.54, 3 at 2.88 and 3 at 2.90 Å) [3 more O at 3.25 Å]", "Sc": "6 O at 2.09 Å [ScO₆ octahedron]", "Te": "6 O at 2.04 Å [TeO₆ octahedron]", "O": "1 Te at 2.04 Å, 1 Sc at 2.09 Å (Te–O–Sc 160°) and 3 Sr (1 at 2.54, 1 at 2.88 and 1 at 2.90 Å)"}, "shortest_distances_of_other_pairs_Å": {"Sr–Sc": 3.5}, "lowest_mixture_of_other_formulas": [{"formula": "Sr3Sc2TeO9", "space_group": "P-3m1", "share_of_atoms": 0.75, "formation_energy_eV_per_atom": -2.995, "structure_is_by_analogy": true}, {"formula": "SrTeO3", "space_group": "P2_1/c", "share_of_atoms": 0.25, "formation_energy_eV_per_atom": -2.106, "structure_is_from": "the Materials Project"}], "energy_above_that_mixture_meV_per_atom": 115}, "structure": {"cell": {"a": 5.79, "c": 13.997}, "sites": [["Sr", "6c", 0, 0, 0.2504], ["Sc", "3a", 0, 0, 0], ["Te", "3b", 0, 0, 0.5], ["O", "18f", 0.0048, 0.441, 0.2493]], "relaxed_in": "r²SCAN", "before_relaxation": {"source": "a calculated one from the Alexandria database", "space_group": "R-3", "cell": {"a": 5.842, "c": 14.14}, "sites": [["Sr", "6c", 0, 0, 0.2505], ["Sc", "3a", 0, 0, 0], ["Te", "3b", 0, 0, 0.5], ["O", "18f", 0.0046, 0.4387, 0.2495]]}}, "notes_on_the_results": {"notes": ["The formation energy is relative to fcc Sr (ferromagnetic in r²SCAN, unlike the real metal; the moments lower that metal by about 8 meV per Sr atom), hcp Sc (ferromagnetic in r²SCAN, unlike the real metal; the moments lower that metal by about 40 meV per Sc atom), trigonal Te and O₂ molecules.", "The magnetic order is undecided, since the lowest states are too close to rank with confidence. One of them has a net moment of 0.6 μB per formula unit, and the values are for another.", "This is the lowest state found from two collinear starts. The list's distances and energies, per Te or O atom, are from rougher runs with fewer k-points, on the structure relaxed from parallel spins. With the full k-points, and relaxed only where that promised a gain, this state lies 0.2 meV per Te or O atom below parallel spins. Relaxing this order promised next to no gain, so its structure is the one to which the parallel start relaxed.", "By the formula's charges, its Te has a partly filled s shell, so in the real crystal those ions may split into two valences and open a gap. In our tests BaBiO₃, SrBiO₃ and BiO₂ were metals with one Bi site, but had gaps in lower forms with two."]}, "run_times": {"relaxation_and_ground_state": ["The learned potential PET-MAD, first guess at the structure, which DFT may not use (10 atoms): 14 s on 4 vCPUs (Intel Xeon).", "r²SCAN single point, 4 runs (10 atoms): from 5 s (6×6×6 k-mesh, light settings) to 12 s (4×4×4 k-mesh, spin-polarised) on 4 vCPUs (AMD EPYC), summing to 36 s.", "r²SCAN single point, 2 runs (10 atoms, 9×9×9 k-mesh): 9 s and 15 s (spin-polarised) on 16 vCPUs (AMD EPYC).", "r²SCAN relaxation (10 atoms, 7×7×7 k-mesh, spin-polarised, 5 steps): 16 s on 16 vCPUs (AMD EPYC).", "r²SCAN single point with band energies (10 atoms, 7×7×7 k-mesh, bands at 294 k-points): 11 s on 16 vCPUs (AMD EPYC).", "r²SCAN single point with density of states (10 atoms, 5×5×5 k-mesh, 10×10×10 k-mesh for the density of states): 11 s on 16 vCPUs (AMD EPYC).", "r²SCAN+SOC single point with density of states (10 atoms, 5×5×5 k-mesh, 10×10×10 k-mesh for the density of states): 16 s on 16 vCPUs (AMD EPYC).", "Together these used 24 vCPU-minutes."]}}